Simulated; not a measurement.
{"material": "amorphous In₄₇Zn₃₀Al₁₂Sn₁₁ oxide", "family": "amorphous oxide semiconductors", "design": {"base": "In", "second": "Al", "second_percent": 12, "third": "Sn", "third_percent": 11, "fourth": "Zn", "fourth_percent": 30}, "nominal_atomic_percent": {"Al": 4.99, "In": 19.54, "O": 58.42, "Sn": 4.57, "Zn": 12.47}, "method": "One cell of this glass, which learned potentials quenched from the melt and DFT then relaxed. One cell's values scatter about the glass's. Springs kept the hot anions from pairing. So fast a quench leaves more disorder than a real glass has, and the composition may really crystallise or unmix. VASP then calculated the cells in r²SCAN+rVV10 at one k-point, without spin. A cell counts as relaxed if no force is over 0.15 eV/Å. A learned potential proposes how the ions follow a strain or a field, and directions in which it slides are pinned. That can leave one cell's modulus a fifth too high. The moduli are Voigt's averages, an upper bound. Neighbours are counted within 1.32 times the cation's usual distance to its three nearest anions, and their means are over the cations. The mean bond length averages each kind of bond's median. The formation energy is from the elements' crystals and molecules, whose runs had their own cutoff and k-meshes, with no correction. The electrons' responses are plain r²SCAN's. The spectrum is of independent electrons on a finer mesh, with the empty bands raised by HSE06's shift. Tauc's line is fitted where α is 30,000 to 200,000 per cm, and no gap is given where it ends well below the cells' lowest transitions. The index is at 633 nm, from ε∞ in a finite field, with that spectrum's dispersion.", "check_against_measurements": {"summary": "Against measurements on dense films and bulk glasses of oxides and oxynitrides, this method's mean error, and its root-mean-square error in a change, were: density 1% low and 5% (45 cases); Young's modulus 18% low and 21% (29 cases); index 1% high and 3% (34 cases); dielectric constant κ 3% low and 37% (76 cases); Tauc gap 13% low and 23% (31 cases, and 1 with no value). Over amorphous materials of all sorts, they were 1% high and 2% for 50 bond lengths, and 1% high and 13% for 53 coordination numbers. No formation energy or thermal conductivity was compared.", "properties": {"density": {"bar": "met", "least_change_taken_as_resolved": "12%"}, "Young's modulus": {"bar": "missed, with an error in a change of 21% (23% among films), against a bar of 11% and 64% for predicting no change", "least_change_taken_as_resolved": "26%"}, "refractive index": {"bar": "missed, with an error in a change of 4.1% among films, against a bar of 3.5% and 19% for predicting no change", "least_change_taken_as_resolved": "7%"}, "dielectric constant κ": {"bar": "missed, with an error in a change of 37% (45% among films), against a bar of 15% and 90% for predicting no change", "least_change_taken_as_resolved": "57%"}, "mean bond length": {"bar": "missed, with an error in a change of 2.7% among films, against a bar of 2% and 22% for predicting no change", "least_change_taken_as_resolved": "4%"}, "mean coordination number": {"bar": "missed, with an error in a change of 13% (15% among films), against a bar of 10% and 69% for predicting no change", "least_change_taken_as_resolved": "17%"}}}, "atoms_in_the_cell": {"Al": 4, "In": 20, "O": 58, "Sn": 5, "Zn": 12}, "density_g_per_cm3": 6.347, "youngs_modulus_gpa": 113.418, "mean_coordination": 5.171, "mean_bond_length_angstrom": 2.079, "formation_energy_ev_per_atom": -1.891, "bulk_modulus_gpa": 118.522, "shear_modulus_gpa": 42.304, "failures": [], "structure_from_the_learned_potential": {"cubic_cell_side_angstrom": 10.749, "positions_angstrom": {"Al": [[0.383, 9.68, 1.055], [9.858, 7.095, 5.057], [8.006, 4.999, 6.979], [2.934, 3.245, 5.725]], "In": [[1.643, 1.024, 3.092], [2.742, 7.467, 10.257], [4.035, 8.52, 6.911], [5.495, 2.97, 0.072], [2.973, 0.674, 7.566], [0.249, 6.896, 1.785], [1.786, 6.151, 6.791], [2.103, 4.07, 1.153], [7.724, 8.28, 1.071], [8.451, 4.254, 1.02], [5.265, 5.689, 1.783], [5.718, 0.107, 1.944], [0.631, 1.589, 10.13], [0.562, 9.0, 8.627], [7.739, 5.613, 3.865], [8.943, 0.376, 7.185], [6.299, 10.296, 9.235], [7.953, 2.22, 4.098], [4.447, 0.415, 4.861], [0.064, 4.157, 3.764]], "O": [[9.883, 6.283, 3.481], [9.574, 8.977, 1.864], [10.072, 3.61, 10.453], [1.32, 8.588, 2.305], [6.324, 6.65, 5.094], [2.79, 10.058, 5.966], [3.957, 4.418, 4.641], [6.323, 4.308, 3.064], [1.869, 2.344, 6.963], [5.411, 9.32, 5.414], [2.978, 2.019, 4.322], [6.567, 4.145, 6.367], [4.154, 3.753, 1.567], [4.988, 6.766, 7.738], [6.984, 6.852, 2.325], [10.086, 0.044, 10.652], [8.746, 0.992, 2.607], [7.609, 2.459, 0.178], [6.596, 4.915, 0.235], [1.359, 5.813, 0.054], [3.852, 8.976, 0.383], [0.869, 2.829, 2.331], [1.244, 4.333, 5.504], [0.967, 4.753, 8.172], [2.282, 2.873, 10.167], [4.893, 0.978, 0.155], [10.08, 7.154, 8.547], [2.309, 7.766, 8.18], [9.697, 2.833, 5.314], [4.539, 10.095, 8.247], [6.775, 7.824, 9.996], [3.422, 6.89, 5.612], [7.139, 10.247, 0.373], [9.168, 4.103, 7.926], [3.411, 4.543, 7.035], [0.214, 10.543, 4.041], [4.4, 1.908, 6.486], [8.917, 5.779, 5.74], [4.231, 6.06, 10.606], [10.169, 1.756, 8.264], [1.879, 0.065, 9.183], [7.482, 5.98, 8.284], [6.975, 9.463, 2.945], [7.715, 9.419, 7.797], [1.596, 5.446, 2.741], [5.917, 1.544, 3.617], [1.576, 0.322, 1.139], [0.676, 7.496, 5.637], [8.107, 0.337, 5.254], [0.82, 8.464, 10.574], [9.373, 6.161, 0.515], [8.8, 8.489, 4.903], [5.142, 3.821, 8.961], [7.245, 1.391, 8.236], [10.622, 9.947, 7.008], [8.848, 3.88, 3.017], [4.231, 7.187, 2.864], [3.864, 10.459, 2.942]], "Sn": [[0.055, 3.252, 6.953], [5.849, 6.016, 9.408], [9.002, 10.031, 3.601], [4.984, 5.524, 6.071], [10.449, 5.462, 9.6]], "Zn": [[8.552, 0.818, 0.713], [8.558, 2.653, 9.168], [5.896, 2.632, 7.487], [8.247, 7.736, 8.612], [3.192, 10.718, 10.686], [7.233, 9.143, 5.905], [3.056, 3.815, 8.737], [5.785, 8.054, 3.788], [2.946, 6.119, 3.886], [3.215, 8.758, 2.232], [0.98, 9.455, 5.451], [4.771, 3.147, 3.391]]}}, "structure_relaxed_by_dft": {"cubic_cell_side_angstrom": 10.721, "positions_angstrom": {"Al": [[0.38, 9.652, 1.056], [9.837, 7.079, 5.044], [7.999, 4.977, 6.963], [2.932, 3.234, 5.707]], "In": [[1.643, 1.015, 3.078], [2.734, 7.445, 10.227], [4.022, 8.501, 6.889], [5.477, 2.957, 0.065], [2.958, 0.678, 7.549], [0.245, 6.888, 1.775], [1.784, 6.14, 6.782], [2.094, 4.062, 1.144], [7.719, 8.233, 1.06], [8.419, 4.242, 1.039], [5.252, 5.663, 1.775], [5.714, 0.098, 1.926], [0.629, 1.587, 10.114], [0.544, 8.99, 8.613], [7.723, 5.599, 3.86], [8.915, 0.399, 7.158], [6.281, 10.277, 9.216], [7.911, 2.23, 4.09], [4.441, 0.411, 4.843], [0.074, 4.145, 3.757]], "O": [[9.852, 6.279, 3.461], [9.553, 8.953, 1.861], [10.057, 3.596, 10.46], [1.317, 8.575, 2.314], [6.322, 6.637, 5.086], [2.782, 10.043, 5.943], [3.957, 4.408, 4.622], [6.334, 4.264, 3.033], [1.86, 2.331, 6.934], [5.39, 9.289, 5.393], [2.964, 2.021, 4.303], [6.573, 4.125, 6.325], [4.138, 3.743, 1.558], [4.963, 6.749, 7.721], [6.961, 6.825, 2.322], [10.059, 0.015, 10.601], [8.702, 0.997, 2.599], [7.579, 2.449, 0.197], [6.583, 4.903, 0.229], [1.344, 5.797, 0.052], [3.862, 8.94, 0.385], [0.866, 2.817, 2.321], [1.241, 4.328, 5.491], [0.979, 4.737, 8.169], [2.295, 2.856, 10.141], [4.887, 0.965, 0.133], [10.061, 7.134, 8.513], [2.3, 7.762, 8.157], [9.657, 2.803, 5.332], [4.525, 10.08, 8.221], [6.742, 7.801, 9.968], [3.414, 6.878, 5.594], [7.132, 10.202, 0.368], [9.161, 4.111, 7.943], [3.405, 4.532, 7.011], [0.193, 10.533, 4.032], [4.384, 1.913, 6.457], [8.923, 5.746, 5.729], [4.204, 6.026, 10.572], [10.146, 1.757, 8.258], [1.864, 0.063, 9.159], [7.458, 5.964, 8.253], [6.962, 9.43, 2.933], [7.695, 9.41, 7.785], [1.585, 5.434, 2.727], [5.901, 1.529, 3.593], [1.56, 0.325, 1.128], [0.681, 7.481, 5.622], [8.065, 0.343, 5.239], [0.822, 8.43, 10.556], [9.323, 6.159, 0.508], [8.77, 8.46, 4.89], [5.138, 3.825, 8.93], [7.227, 1.395, 8.226], [10.581, 9.928, 6.988], [8.847, 3.867, 3.023], [4.219, 7.152, 2.848], [3.858, 10.441, 2.921]], "Sn": [[0.061, 3.244, 6.946], [5.831, 6.001, 9.382], [8.959, 10.009, 3.594], [4.978, 5.512, 6.055], [10.405, 5.446, 9.575]], "Zn": [[8.537, 0.81, 0.703], [8.538, 2.649, 9.169], [5.884, 2.625, 7.466], [8.227, 7.722, 8.583], [3.187, 10.68, 10.653], [7.21, 9.12, 5.898], [3.048, 3.834, 8.726], [5.768, 8.034, 3.771], [2.924, 6.103, 3.879], [3.211, 8.731, 2.241], [0.973, 9.441, 5.432], [4.741, 3.123, 3.374]]}}, "run_times": ["melt and quench on the learned potential PET-MAD-S 1.6 (with VASP's single points, to correct its pressure), 6 runs (96 to 99 atoms): 3,206 to 4,457 s each on 16 vCPUs (AMD EPYC).", "r²SCAN+rVV10 relaxation in VASP, 6 runs (96 to 99 atoms): 885 to 13,657 s each on 16 vCPUs (AMD EPYC, Intel Xeon).", "r²SCAN response to a field in VASP, 4 runs (96 to 99 atoms): 1,499 to 13,498 s each on 16 vCPUs (AMD EPYC, Intel Xeon).", "r²SCAN+rVV10 force constants in VASP, 4 runs (96 to 99 atoms): 1,427 to 7,186 s each on 16 vCPUs (AMD EPYC).", "r²SCAN+rVV10 elastic constants in VASP, 6 runs (96 to 99 atoms): 2,019 to 15,128 s each on 16 vCPUs (AMD EPYC, Intel Xeon).", "HSE06 levels in VASP, 4 runs (96 to 99 atoms): 226 to 333 s each on 16 vCPUs (AMD EPYC, Intel Xeon).", "r²SCAN optical spectrum in VASP, 4 runs (96 to 99 atoms): 1,413 to 1,769 s each on 16 vCPUs (AMD EPYC, Intel Xeon)."]}